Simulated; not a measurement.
{"formula": "KCoF3", "space_group": "Pm-3m", "property": "the optical frequencies, with the atoms that move in each", "method": {"name": "lattice dynamics at Γ, starting from the crystal as relaxed in LDA", "program": "our DFT code", "run_in": "LDA", "as_run": ["Our DFT code calculated the vibrations at Γ by perturbation theory in LDA, for the relaxed crystal, in its magnetic order and averaged over that order's domains."], "in_general": "The harmonic frequencies at the zone centre of the primitive cell are calculated in the ground state's own method and magnetic order, for a metal or an insulator. They leave out the longitudinal shift, anharmonicity and the rest of the zone, so they can't show that a crystal is stable. Against 15 or more crystals' measurements, r²SCAN's and HSE06's highest frequency was typically 2 or 3% off, more if soft. Our DFT code gives the force constants, or VASP the forces on displaced atoms, from which our own scripts take them. The scripts impose the crystal's symmetry and the acoustic sum rule, and find the modes.", "caveats": ["The ground state's runs didn't search the filling of the open d or f shell, so a state of lower energy, perhaps with a gap, may have been missed."]}, "notes": ["Our DFT code calculated the vibrations at Γ by perturbation theory in LDA, for the relaxed crystal, in its magnetic order and averaged over that order's domains."], "values": {"lowest_optical_vibration_at_Γ_in_cm⁻¹": 134, "highest_vibration_at_Γ_without_the_longitudinal_shift_in_cm⁻¹": 486}, "structure": {"cell": {"a": 3.942}, "sites": [["K", "1a", 0, 0, 0], ["Co", "1b", 0.5, 0.5, 0.5], ["F", "3c", 0, 0.5, 0.5]], "relaxed_in": "LDA", "starting_structure": "a measured one from the Crystallography Open Database"}, "notes_on_the_results": {"notes": ["Optical vibrations at Γ in cm⁻¹, each with the element that has the largest share of its kinetic energy: 134 (×3, 75% K), 174 (×3, 100% F), 225 (×3, 71% F), 486 (×3, 82% F).", "Each element's frequency in cm⁻¹, if one of its atoms moved in every primitive cell, all in step, with the other atoms held, as a root mean square over sites and directions: K 116, Co 246 and F 295. That leaves out the forces between an atom and its own copies, the nearest 3.9 Å away, so an atom that moved alone could be far faster. The root mean square of all the frequencies at Γ, with the three acoustic ones as zero, is 259 cm⁻¹."]}, "run_times": {"this_calculation": ["Our DFT code, LDA DFPT Γ-point phonons with their ground state (10 atoms, 700 k-points, spin-polarised): 6.8 min on 16 vCPUs (AMD EPYC)."]}}